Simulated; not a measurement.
{"formula": "RhSbO4", "space_group": "Imma", "property": "effective masses", "method": {"name": "r²SCAN without spin–orbit coupling or phonons, as the bare bands' conductivity masses, averaged over each edge's carriers at 300 K", "program": "The DFT code and BoltzTraP2 26.3.1"}, "notes": ["A carrier's mass is the harmonic mean over directions.", "The distance to the next band is the least at one k-point, among the states within 0.1 eV of the edge.", "Coordinates of k are in the reciprocal axes of the conventional cell.", "The remaining notes are on the crystal's structure and ground state.", "In our tests on compounds of Rh, Ir, Pd, Pt or Au with oxygen or a halogen, the gap in r²SCAN was typically 30 to 50% narrower than HSE06's, which may itself be too wide."], "caution": "Some of these results are doubtful; see the notes after them.", "values": {"electron_mass_mₑ": 0.85, "electron_masses_by_direction_mₑ": {"along c": 0.66, "along b": 0.94, "along a": 1.1}, "electron_density_of_states_mass_mₑ": 0.84, "effective_density_of_conduction_states_at_300_K_per_cm3": 1.9e+19, "conduction_bottom_at": "zone-boundary point k = (0, 0, 1)", "distance_to_the_next_conduction_band_eV": 0.59, "hole_mass_mₑ": 4.4, "hole_masses_by_direction_mₑ": {"along a": 1.9, "along b": 8.1, "along c": 36}, "hole_density_of_states_mass_mₑ": 15, "effective_density_of_valence_states_at_300_K_per_cm3": 1.5e+21, "valence_top_at": "near k = (0.5, 0.38, 0.5)", "distance_to_the_next_valence_band_eV": 0.0}, "structure": {"cell": {"a": 6.128, "b": 6.23, "c": 8.591}, "sites": [["Rh", "4c", 0.25, 0.25, 0.25], ["Sb", "4a", 0, 0, 0], ["O", "8h", 0, 0.0348, 0.23], ["O", "8i", 0.2193, 0.25, 0.0111]], "relaxed_in": "r²SCAN", "starting_structure": "a calculated one from the Alexandria database"}, "ground_state": {"method": "r²SCAN", "program": "dft", "energy_above_hull_meV_per_atom": 146, "magnetic_order": "none"}, "notes_on_the_results": {"notes": ["HSE06 puts the conduction bottom at Γ, so the electrons' masses may differ from these.", "The gap of these bands, 1.85 eV, is well under HSE06's with spin–orbit coupling, 3.30, but HSE06 can overstate the gaps of such compounds, so either may be the nearer.", "The remaining notes are on the crystal's structure and ground state.", "The crystal lies 146 meV per atom above another structure of this formula, one from the Materials Project in space group I4_1md."], "on_the_method": {"known_error": "We have no test on bands as narrow as its holes', whose masses depend strongly on the functional, and whose real carriers often hop as small polarons."}}, "run_times": {"this_property": ["r²SCAN single point with band energies, 2 runs (12 atoms, 4×4×4 k-mesh): 6 s (bands at 58 k-points) and 9 s (bands at 1 k-point) on 4 vCPUs.", "r²SCAN single point with band energies, 4 runs (12 atoms, 4×4×4 k-mesh): from 8 s (bands at 257 k-points) to 39 s (bands at 320 k-points) on 16 vCPUs (Intel Xeon), summing to 67 s.", "BoltzTraP2, band interpolation and Boltzmann transport (12 atoms, 6 bands, 571 irreducible k-points): 6 s on 4 vCPUs (AMD EPYC).", "Together these used 19 vCPU-minutes."]}}